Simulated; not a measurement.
{"material": "CoSi₂ on AlGaSb₂(001)", "family": "semiconductors under one contact", "design": {"semiconductor": "AlGaSb2", "face": "(001)", "contact": "CoSi2"}, "name": "CoSi₂ on AlGaSb₂(001)", "semiconductor": "AlGaSb2", "semiconductor_face": "(001)", "contact": "CoSi2", "contact_structure": "fluorite type", "contact_space_group": "Fm-3m", "spin": "none, so any magnetic order is left out", "terminating_element": null, "segregated_element": null, "method": "Periodic cells of alternating semiconductor and contact, each with two interfaces and its own orientation of the contact, which takes the strain. The learned potential PET-MAD chose each cell's endings and arrangement. Our DFT code then relaxed all but the semiconductor's middle in r²SCAN (PAW, 480 eV). A barrier joins r²SCAN's Fermi level to the bulk's HSE06 band edges through the electrostatic potential in that middle, with spin–orbit coupling in the valence edge. It and the interface energy are means of the cell's two interfaces. The interface energy is against the bulk semiconductor and the strained contact, whose strain energy is the learned potential's, at the chemical potentials given, which are in the middle of any range that is left free, and against the pure element for any added atoms. That with no reservoir has each cell at the potentials that favour it least, of those that the two crystals allow with the difference between the two mixed elements held as given. A relaxation has settled once its forces are under 0.12 eV/Å and the next step promises under 0.03 eV, or once they are under 0.35 eV/Å and two steps have gained under 0.03 eV.", "check_against_measurements": {"summary": "The calculated electron barriers were compared with 84 published values, for cleanly laid metals and a few silicides on 16 semiconductors, and their difference between two semiconductors under one contact was 0.42 eV off (root mean square), or 0.38 eV without two partly finished cases. Diamond, SiC, GaN and ZnO were then set aside, as their barriers had been 0.6 to 1.2 eV off in separate checks of changing the contact, and on the other eleven it was 0.30 eV off, against 0.58 eV for predicting none, with barriers that were 0.16 eV too low on average, and nearly 0.4 eV on ZnS, ZnTe and CdTe. The difference between two contacts on one III–V crystal was worse than predicting none, and so was that between two nitrides or other such compounds on Si or Ge. On Ge, counting a later comparison, six of the seven contacts that were calculated under 0.35 eV measure 0.49 to 0.60. The ordered alloys, InAs, GaSb, AlSb, AlP, BP, BAs, BeTe, CdSe, the polar faces of CdS, compound contacts on any of these but Si and Ge, hole barriers, interface energies and the effect of changing the face are unchecked.", "properties": {"electron barrier": {"bar": "missed, with an error in a change of 0.42 eV, against a bar of 0.40 and 1.50 for predicting no change, once two partly finished cases are counted", "least_change_taken_as_resolved": "0.45 eV"}}, "failed": {"a barrier's change between two contacts on one III–V crystal": "an error in a change of 0.22 eV, against a bar of 0.40 and 0.17 for predicting no change", "a barrier's change between two nitrides or other such compounds on Si or Ge": "an error in a change of 0.36 eV, against a bar of 0.40 and 0.26 for predicting no change"}}, "notes": ["every interface is clean and at 0 K; the search lets the outer 3 to 4 Å of each crystal mix, which for a reactive metal can take up most or all of the contact, as that may be only 11 Å thick", "the search is short and can miss the lowest arrangement, and the barriers have no image lowering or band bending", "the k-mesh is shifted to leave out the zone's centre, so states at a band's very edge aren't sampled; a negative barrier means that the Fermi level lies in the band, and its size is rough", "VASP supplied the band edges' small steps from the k-mesh to the true extrema, and the spin–orbit shift", "the two mixed elements' chemical potentials differ as the energies of formation of AlSb and GaSb do, or as nearly as the contact allows", "AlGaSb₂ is an ordered crystal, which stands for the alloy with equal parts", "a parent compound's calculated gap is 0.2 to 0.4 eV too narrow, so this crystal's is probably narrower than the real alloy's"], "caution": "Some of these results are doubtful; see the notes after them.", "electron_barrier_eV": 0.49, "hole_barrier_eV": 0.36, "hse06_band_gap_eV": 0.85, "interface_energy_J_per_m2": 1.53, "interface_energy_with_no_reservoir_J_per_m2": 2.16, "values_are": "means over the cells", "cells_without_a_result": 0, "barrier_standard_error_eV": 0.1, "barrier_standard_error_is": "from the 0.14 eV by which such a contact's cells usually scatter", "chemical_potentials_against_the_elements_eV": {"Al": -0.3, "Ga": -0.23, "Sb": -0.23, "Co": -0.62, "Si": -0.31}, "cells": [{"contact_face": "(100)", "contact_strains_percent": [3.7, 3.7], "area_angstrom2": 76.0, "formula": "Al21Co33Ga16Sb36Si50", "electron_barrier_eV": 0.51, "hole_barrier_eV": 0.34, "interface_energy_J_per_m2": 1.46, "rough_electron_barriers_at_the_semiconductors_upper_and_lower_faces_from_the_field_in_its_middle_eV": [0.57, 0.45], "k_mesh": [4, 4, 1], "largest_force_eV_per_angstrom": 0.083, "relaxation_settled": true, "thickest_mixed_layer_angstrom": 0.0, "contact_atoms": 83, "contact_atoms_over_3.6_angstrom_from_the_semiconductors": 51, "structure_from_the_learned_potential": {"lattice_angstrom": [[8.716, 0.0, 0.0], [0.0, 8.716, 0.0], [-1.547, 0.077, 40.948]], "species": ["Co", "Co", "Co", "Co", "Co", "Si", "Si", "Si", "Si", "Si", "Si", "Si", "Si", "Si", "Si", "Co", "Co", "Co", "Co", "Co", "Co", "Al", "Al", "Al", "Al", "Al", "Sb", "Sb", "Sb", "Sb", "Sb", "Sb", "Sb", "Sb", "Ga", "Ga", "Ga", "Ga", "Sb", "Sb", "Sb", "Sb", "Al", "Al", "Al", "Al", "Sb", "Sb", "Sb", "Sb", "Ga", "Ga", "Ga", "Ga", "Sb", "Sb", "Sb", "Sb", "Al", "Al", "Al", "Al", "Sb", "Sb", "Sb", "Sb", "Ga", "Ga", "Ga", "Ga", "Sb", "Sb", "Sb", "Sb", "Al", "Al", "Al", "Al", "Sb", "Sb", "Sb", "Sb", "Ga", "Ga", "Ga", "Ga", "Sb", "Sb", "Sb", "Sb", "Al", "Al", "Al", "Al", "Co", "Co", "Co", "Co", "Co", "Co", "Si", "Si", "Si", "Si", "Si", "Si", "Si", "Si", "Si", "Si", "Co", "Co", "Co", "Co", "Co", "Co", "Si", "Si", "Si", "Si", "Si", "Si", "Si", "Si", "Si", "Si", "Co", "Co", "Co", "Co", "Co", "Si", "Si", "Si", "Si", "Si", "Si", "Si", "Si", "Si", "Si", "Co", "Co", "Co", "Co", "Co", "Si", "Si", "Si", "Si", "Si", "Si", "Si", "Si", "Si", "Si"], "cartesian_positions_angstrom": [[8.537, 4.31, -15.959], [6.77, 7.787, -15.93], [1.55, 0.816, -15.922], [3.315, 6.064, -15.916], [5.046, 2.584, -15.903], [1.594, 5.121, -14.691], [3.266, 1.62, -14.668], [5.97, 0.771, -14.658], [6.832, 3.549, -14.661], [4.131, 4.374, -14.643], [0.66, 2.569, -14.637], [7.624, 6.046, -14.64], [2.518, 7.837, -14.604], [5.059, 6.927, -14.6], [8.496, 0.026, -14.552], [0.72, 6.886, -13.505], [5.014, 2.595, -13.378], [7.554, 1.836, -13.382], [2.458, 3.306, -13.349], [4.276, 0.023, -13.336], [5.855, 5.161, -13.278], [1.108, 4.925, -12.221], [7.625, 6.557, -12.039], [0.772, 2.079, -12.032], [4.907, 6.941, -11.928], [3.437, 1.619, -11.795], [2.204, 7.841, -11.724], [3.978, 4.369, -11.638], [6.233, 0.638, -11.59], [7.16, 3.698, -11.51], [8.017, 6.564, -9.242], [0.7, 2.206, -9.23], [5.082, 6.577, -9.16], [3.648, 2.092, -9.117], [-0.003, 0.024, -7.766], [0.0, 4.38, -7.752], [4.36, -0.047, -7.672], [4.362, 4.364, -7.739], [6.537, 8.716, -6.152], [6.537, 4.358, -6.152], [2.179, 0.0, -6.152], [2.179, 4.358, -6.152], [6.537, 6.537, -4.608], [6.537, 2.179, -4.608], [2.179, 6.537, -4.608], [2.179, 2.179, -4.608], [8.716, 6.537, -3.064], [0.0, 2.179, -3.064], [4.358, 6.537, -3.064], [4.358, 2.179, -3.064], [0.0, 0.0, -1.532], [0.0, 4.358, -1.532], [4.358, 0.0, -1.532], [4.358, 4.358, -1.532], [6.537, 8.716, 0.0], [6.537, 4.358, 0.0], [2.179, 0.0, 0.0], [2.179, 4.358, 0.0], [6.537, 6.537, 1.544], [6.537, 2.179, 1.544], [2.179, 6.537, 1.544], [2.179, 2.179, 1.544], [8.716, 6.537, 3.088], [0.0, 2.179, 3.088], [4.358, 6.537, 3.088], [4.358, 2.179, 3.088], [0.0, 0.0, 4.62], [0.0, 4.358, 4.62], [4.358, 0.0, 4.62], [4.358, 4.358, 4.62], [6.537, 8.716, 6.152], [6.537, 4.358, 6.152], [2.179, 0.0, 6.152], [2.179, 4.358, 6.152], [6.451, 6.506, 7.672], [6.582, 2.211, 7.69], [2.214, 6.562, 7.7], [2.188, 2.153, 7.702], [8.676, 6.568, 9.104], [4.392, 2.148, 9.213], [0.03, 2.143, 9.286], [4.338, 6.516, 9.359], [5.313, 8.724, 10.575], [7.889, 8.644, 10.584], [8.71, 4.44, 10.635], [4.269, 4.265, 10.858], [6.576, 4.331, 12.2], [1.972, 4.48, 12.481], [4.517, 0.872, 13.014], [0.342, 7.935, 13.019], [1.896, 1.846, 13.378], [3.632, 6.793, 13.394], [6.685, 6.603, 13.579], [7.023, 2.093, 13.691], [1.722, 6.106, 14.609], [6.993, 4.334, 14.762], [0.942, 3.58, 14.759], [2.6, 8.657, 14.774], [0.108, 1.006, 14.784], [5.112, 7.837, 14.827], [6.999, 0.05, 15.95], [1.841, 1.826, 15.967], [8.646, 5.326, 15.963], [2.571, 4.51, 16.007], [5.392, 3.6, 16.027], [0.815, 7.841, 16.026], [6.078, 6.106, 16.032], [3.446, 6.892, 16.062], [4.422, 0.784, 16.108], [7.863, 2.656, 16.094], [3.565, 2.667, 17.274], [4.307, 5.175, 17.322], [2.634, 0.089, 17.333], [6.034, 1.812, 17.334], [0.973, 3.5, 17.333], [7.846, 7.008, 17.31], [2.563, 4.473, 18.686], [7.872, 2.651, 18.619], [4.399, 0.817, 18.69], [0.863, 7.889, 18.615], [6.106, 6.126, 18.602], [6.975, 0.04, 18.589], [3.482, 7.008, 18.624], [0.029, 5.27, 18.589], [5.336, 3.566, 18.683], [1.676, 1.734, 18.671], [3.502, 2.648, 19.838], [-0.032, 0.905, 19.898], [5.242, 7.834, 19.89], [1.744, 6.176, 19.905], [7.026, 4.401, 19.888], [0.027, 5.28, 21.187], [5.245, 3.52, 21.186], [1.761, 1.784, 21.182], [6.968, 0.02, 21.193], [3.497, 7.012, 21.195], [4.369, 0.907, 21.19], [0.87, 7.902, 21.197], [6.132, 6.123, 21.191], [2.633, 4.39, 21.186], [7.859, 2.654, 21.193], [0.898, 3.516, 22.463], [6.102, 1.777, 22.459], [2.628, 0.049, 22.46], [7.856, 7.009, 22.484], [4.366, 5.256, 22.454], [6.106, 6.135, 23.741], [2.641, 4.386, 23.745], [7.864, 2.634, 23.742], [4.365, 0.923, 23.751], [0.891, 7.887, 23.749], [1.767, 1.784, 23.75], [6.969, 0.036, 23.769], [3.498, 7.007, 23.748], [0.033, 5.266, 23.732], [5.227, 3.515, 23.742]]}, "structure_relaxed_in_r2scan": {"lattice_angstrom": [[8.716, 0.0, 0.0], [0.0, 8.716, 0.0], [-1.532, 0.092, 40.953]], "species": ["Co", "Co", "Co", "Co", "Co", "Si", "Si", "Si", "Si", "Si", "Si", "Si", "Si", "Si", "Si", "Co", "Co", "Co", "Co", "Co", "Co", "Al", "Al", "Al", "Al", "Al", "Sb", "Sb", "Sb", "Sb", "Sb", "Sb", "Sb", "Sb", "Ga", "Ga", "Ga", "Ga", "Sb", "Sb", "Sb", "Sb", "Al", "Al", "Al", "Al", "Sb", "Sb", "Sb", "Sb", "Ga", "Ga", "Ga", "Ga", "Sb", "Sb", "Sb", "Sb", "Al", "Al", "Al", "Al", "Sb", "Sb", "Sb", "Sb", "Ga", "Ga", "Ga", "Ga", "Sb", "Sb", "Sb", "Sb", "Al", "Al", "Al", "Al", "Sb", "Sb", "Sb", "Sb", "Ga", "Ga", "Ga", "Ga", "Sb", "Sb", "Sb", "Sb", "Al", "Al", "Al", "Al", "Co", "Co", "Co", "Co", "Co", "Co", "Si", "Si", "Si", "Si", "Si", "Si", "Si", "Si", "Si", "Si", "Co", "Co", "Co", "Co", "Co", "Co", "Si", "Si", "Si", "Si", "Si", "Si", "Si", "Si", "Si", "Si", "Co", "Co", "Co", "Co", "Co", "Si", "Si", "Si", "Si", "Si", "Si", "Si", "Si", "Si", "Si", "Co", "Co", "Co", "Co", "Co", "Si", "Si", "Si", "Si", "Si", "Si", "Si", "Si", "Si", "Si"], "cartesian_positions_angstrom": [[8.528, 4.291, -15.984], [6.759, 7.78, -15.946], [1.525, 0.787, -15.918], [3.277, 6.069, -15.905], [5.03, 2.576, -15.919], [1.589, 5.04, -14.698], [3.253, 1.633, -14.669], [5.964, 0.78, -14.668], [6.803, 3.551, -14.68], [4.13, 4.363, -14.639], [0.675, 2.549, -14.64], [7.606, 6.031, -14.668], [2.573, 7.869, -14.609], [5.052, 6.909, -14.605], [8.449, 0.049, -14.567], [0.737, 6.881, -13.622], [5.009, 2.579, -13.389], [7.554, 1.867, -13.408], [2.465, 3.311, -13.357], [4.297, 0.023, -13.356], [5.876, 5.156, -13.301], [1.195, 4.99, -12.201], [7.671, 6.557, -12.103], [0.764, 2.16, -12.026], [4.934, 6.933, -11.929], [3.397, 1.613, -11.817], [2.219, 7.802, -11.783], [4.017, 4.36, -11.637], [6.214, 0.676, -11.636], [7.253, 3.775, -11.539], [8.018, 6.573, -9.263], [0.705, 2.187, -9.202], [5.085, 6.583, -9.164], [3.635, 2.097, -9.13], [-0.003, 0.011, -7.741], [-0.001, 4.382, -7.749], [4.358, -0.035, -7.664], [4.36, 4.361, -7.731], [6.537, 8.716, -6.152], [6.537, 4.358, -6.152], [2.179, 0.0, -6.152], [2.179, 4.358, -6.152], [6.537, 6.537, -4.608], [6.537, 2.179, -4.608], [2.179, 6.537, -4.608], [2.179, 2.179, -4.608], [8.716, 6.537, -3.064], [0.0, 2.179, -3.064], [4.358, 6.537, -3.064], [4.358, 2.179, -3.064], [0.0, 0.0, -1.532], [0.0, 4.358, -1.532], [4.358, 0.0, -1.532], [4.358, 4.358, -1.532], [6.537, 8.716, 0.0], [6.537, 4.358, 0.0], [2.179, 0.0, 0.0], [2.179, 4.358, 0.0], [6.537, 6.537, 1.544], [6.537, 2.179, 1.544], [2.179, 6.537, 1.544], [2.179, 2.179, 1.544], [8.716, 6.537, 3.088], [0.0, 2.179, 3.088], [4.358, 6.537, 3.088], [4.358, 2.179, 3.088], [0.0, 0.0, 4.62], [0.0, 4.358, 4.62], [4.358, 0.0, 4.62], [4.358, 4.358, 4.62], [6.537, 8.716, 6.152], [6.537, 4.358, 6.152], [2.179, 0.0, 6.152], [2.179, 4.358, 6.152], [6.461, 6.503, 7.679], [6.586, 2.215, 7.704], [2.215, 6.563, 7.709], [2.189, 2.152, 7.712], [8.678, 6.582, 9.118], [4.393, 2.138, 9.229], [0.038, 2.146, 9.307], [4.344, 6.513, 9.363], [5.306, 8.718, 10.624], [7.904, 8.64, 10.643], [8.722, 4.453, 10.649], [4.251, 4.259, 10.87], [6.576, 4.312, 12.195], [1.97, 4.515, 12.509], [4.486, 0.909, 13.025], [0.275, 7.904, 13.055], [1.908, 1.863, 13.436], [3.678, 6.825, 13.417], [6.668, 6.533, 13.632], [7.008, 2.133, 13.744], [1.749, 6.128, 14.624], [7.016, 4.324, 14.815], [0.953, 3.601, 14.774], [2.587, 8.656, 14.768], [0.091, 0.998, 14.807], [5.145, 7.86, 14.863], [7.019, 0.046, 16.012], [1.801, 1.812, 15.993], [8.658, 5.334, 15.982], [2.574, 4.512, 16.015], [5.413, 3.597, 16.06], [0.816, 7.856, 16.034], [6.082, 6.117, 16.048], [3.473, 6.912, 16.078], [4.408, 0.785, 16.105], [7.9, 2.644, 16.114], [3.558, 2.644, 17.236], [4.313, 5.163, 17.32], [2.629, 0.094, 17.341], [6.031, 1.812, 17.358], [0.994, 3.519, 17.348], [7.857, 7.008, 17.324], [2.582, 4.475, 18.694], [7.878, 2.659, 18.622], [4.388, 0.812, 18.69], [0.876, 7.889, 18.623], [6.108, 6.129, 18.605], [6.983, 0.038, 18.6], [3.483, 7.0, 18.623], [0.033, 5.271, 18.602], [5.32, 3.573, 18.687], [1.674, 1.735, 18.673], [3.502, 2.647, 19.842], [-0.035, 0.91, 19.922], [5.244, 7.83, 19.906], [1.751, 6.182, 19.934], [7.031, 4.405, 19.903], [0.033, 5.276, 21.192], [5.245, 3.53, 21.188], [1.753, 1.784, 21.187], [6.955, 0.014, 21.196], [3.504, 7.016, 21.201], [4.37, 0.901, 21.193], [0.859, 7.911, 21.202], [6.125, 6.107, 21.194], [2.626, 4.384, 21.194], [7.864, 2.664, 21.198], [0.895, 3.517, 22.475], [6.108, 1.783, 22.448], [2.625, 0.048, 22.462], [7.852, 7.004, 22.468], [4.359, 5.262, 22.459], [6.107, 6.147, 23.737], [2.632, 4.403, 23.755], [7.862, 2.62, 23.742], [4.366, 0.928, 23.741], [0.874, 7.884, 23.741], [1.758, 1.78, 23.754], [6.972, 0.032, 23.759], [3.486, 7.004, 23.753], [0.034, 5.276, 23.729], [5.219, 3.513, 23.733]]}}, {"contact_face": "(111)", "contact_strains_percent": [-1.6, -5.3], "area_angstrom2": 57.0, "formula": "Al14Co27Ga13Sb24Si40", "electron_barrier_eV": 0.47, "hole_barrier_eV": 0.38, "interface_energy_J_per_m2": 1.61, "rough_electron_barriers_at_the_semiconductors_upper_and_lower_faces_from_the_field_in_its_middle_eV": [0.57, 0.36], "k_mesh": [4, 4, 1], "largest_force_eV_per_angstrom": 0.065, "relaxation_settled": true, "thickest_mixed_layer_angstrom": 0.9, "contact_atoms": 67, "contact_atoms_over_3.6_angstrom_from_the_semiconductors": 46, "structure_from_the_learned_potential": {"lattice_angstrom": [[4.358, 4.358, 0.0], [-8.716, 4.358, 0.0], [-2.389, -1.946, 38.756]], "species": ["Co", "Co", "Co", "Co", "Co", "Si", "Si", "Si", "Si", "Si", "Co", "Si", "Si", "Si", "Si", "Si", "Co", "Co", "Co", "Co", "Co", "Al", "Al", "Al", "Ga", "Sb", "Sb", "Sb", "Ga", "Ga", "Ga", "Sb", "Sb", "Sb", "Al", "Al", "Al", "Sb", "Sb", "Sb", "Ga", "Ga", "Ga", "Sb", "Sb", "Sb", "Al", "Al", "Al", "Sb", "Sb", "Sb", "Ga", "Ga", "Ga", "Sb", "Sb", "Sb", "Al", "Al", "Al", "Sb", "Sb", "Sb", "Ga", "Ga", "Ga", "Sb", "Sb", "Co", "Sb", "Al", "Al", "Co", "Co", "Co", "Co", "Co", "Si", "Si", "Si", "Si", "Si", "Si", "Si", "Si", "Si", "Si", "Co", "Co", "Co", "Co", "Co", "Si", "Si", "Si", "Si", "Si", "Si", "Si", "Si", "Si", "Si", "Co", "Co", "Co", "Co", "Co", "Si", "Si", "Si", "Si", "Si", "Si", "Si", "Si", "Si", "Si"], "cartesian_positions_angstrom": [[-4.438, 3.553, -15.028], [-1.07, 4.606, -15.01], [-3.627, 7.232, -15.045], [1.536, 1.879, -15.029], [-1.789, 0.981, -14.933], [-6.363, 4.272, -14.236], [-3.125, 5.15, -14.213], [3.044, 3.27, -14.195], [-0.469, 2.648, -14.16], [0.542, 5.875, -14.096], [0.196, 0.49, -13.394], [-3.374, 7.171, -12.784], [-4.503, 3.402, -12.71], [-1.274, 4.596, -12.688], [1.62, 2.082, -12.676], [-1.841, 0.975, -12.456], [-0.402, 2.694, -11.903], [-6.332, 4.416, -11.921], [-3.485, 5.189, -11.865], [-5.354, 7.482, -11.814], [0.418, 5.706, -11.762], [-2.538, 3.176, -10.934], [-1.784, 6.512, -10.927], [1.42, 3.768, -10.698], [-8.109, 4.15, -10.269], [-5.106, 5.671, -10.036], [-0.384, 2.339, -9.271], [0.104, 6.348, -9.147], [-4.392, 4.325, -7.736], [0.032, -0.133, -7.818], [0.01, 4.289, -7.572], [-6.537, 4.358, -6.152], [2.179, 4.358, -6.152], [-2.179, 4.358, -6.152], [-2.179, 6.537, -4.608], [-6.537, 6.537, -4.608], [-2.179, 2.179, -4.608], [-4.358, 2.179, -3.064], [-4.358, 6.537, -3.064], [0.0, 2.179, -3.064], [-4.358, 4.358, -1.532], [0.0, 0.0, -1.532], [0.0, 4.358, -1.532], [-6.537, 4.358, 0.0], [2.179, 4.358, 0.0], [-2.179, 4.358, 0.0], [-2.179, 6.537, 1.544], [-6.537, 6.537, 1.544], [-2.179, 2.179, 1.544], [-4.358, 2.179, 3.088], [-4.358, 6.537, 3.088], [0.0, 2.179, 3.088], [-4.358, 4.358, 4.62], [0.0, 0.0, 4.62], [0.0, 4.358, 4.62], [-6.537, 4.358, 6.152], [2.179, 4.358, 6.152], [-2.179, 4.358, 6.152], [-2.234, 6.561, 7.729], [-6.497, 6.537, 7.675], [-2.157, 2.155, 7.677], [0.042, 2.296, 9.19], [-4.343, 2.169, 9.2], [-4.416, 6.471, 9.334], [0.028, 0.098, 10.69], [-0.695, 4.418, 10.712], [-3.784, 4.229, 10.807], [-6.602, 3.648, 12.183], [-1.68, 1.695, 12.407], [-2.072, 4.126, 12.523], [1.921, 2.664, 12.973], [-0.412, 5.51, 13.308], [-4.148, 4.614, 13.399], [-2.63, 6.376, 14.142], [-0.283, 3.144, 14.208], [3.575, 4.282, 14.225], [-3.143, 2.483, 14.288], [-6.297, 4.878, 14.319], [1.451, 4.7, 15.024], [-4.753, 6.546, 15.021], [-2.045, 4.269, 15.037], [-5.264, 3.049, 15.142], [0.592, 1.357, 15.24], [-2.642, 6.119, 16.493], [-0.039, 3.364, 16.532], [3.482, 4.225, 16.52], [-3.369, 2.507, 16.582], [-6.114, 5.082, 16.606], [1.49, 4.815, 17.354], [-1.99, 4.097, 17.365], [-4.647, 6.598, 17.36], [-5.436, 3.081, 17.429], [0.564, 1.354, 17.476], [-3.13, 8.048, 18.265], [-4.005, 4.608, 18.241], [-1.439, 2.016, 18.249], [2.071, 2.823, 18.238], [-0.471, 5.461, 18.292], [1.515, 4.854, 19.692], [0.602, 1.359, 19.753], [-5.465, 3.099, 19.738], [-2.0, 4.021, 19.703], [-4.621, 6.609, 19.682], [-0.477, 5.435, 20.595], [-1.417, 2.006, 20.587], [-3.137, 8.045, 20.6], [-4.016, 4.616, 20.542], [2.091, 2.853, 20.52], [3.562, 4.338, 21.401], [-6.027, 5.198, 21.369], [-3.42, 2.609, 21.43], [0.09, 3.432, 21.442], [-2.492, 6.034, 21.419], [-0.46, 5.408, 22.904], [-1.404, 2.002, 22.914], [-3.111, 8.073, 22.888], [-4.039, 4.625, 22.831], [2.095, 2.85, 22.747]]}, "structure_relaxed_in_r2scan": {"lattice_angstrom": [[4.358, 4.358, 0.0], [-8.716, 4.358, 0.0], [-2.458, -1.712, 38.799]], "species": ["Co", "Co", "Co", "Co", "Co", "Si", "Si", "Si", "Si", "Si", "Co", "Si", "Si", "Si", "Si", "Si", "Co", "Co", "Co", "Co", "Co", "Al", "Al", "Al", "Ga", "Sb", "Sb", "Sb", "Ga", "Ga", "Ga", "Sb", "Sb", "Sb", "Al", "Al", "Al", "Sb", "Sb", "Sb", "Ga", "Ga", "Ga", "Sb", "Sb", "Sb", "Al", "Al", "Al", "Sb", "Sb", "Sb", "Ga", "Ga", "Ga", "Sb", "Sb", "Sb", "Al", "Al", "Al", "Sb", "Sb", "Sb", "Ga", "Ga", "Ga", "Sb", "Sb", "Co", "Sb", "Al", "Al", "Co", "Co", "Co", "Co", "Co", "Si", "Si", "Si", "Si", "Si", "Si", "Si", "Si", "Si", "Si", "Co", "Co", "Co", "Co", "Co", "Si", "Si", "Si", "Si", "Si", "Si", "Si", "Si", "Si", "Si", "Co", "Co", "Co", "Co", "Co", "Si", "Si", "Si", "Si", "Si", "Si", "Si", "Si", "Si", "Si"], "cartesian_positions_angstrom": [[-4.481, 3.333, -15.053], [-0.935, 4.224, -14.966], [-3.598, 6.854, -15.045], [1.609, 1.606, -15.024], [-1.811, 0.777, -14.973], [-6.429, 3.94, -14.253], [-2.985, 4.759, -14.218], [3.057, 3.035, -14.287], [-0.338, 2.308, -14.092], [0.499, 5.734, -14.123], [0.202, 0.157, -13.628], [-3.55, 6.61, -12.776], [-4.718, 3.358, -12.704], [-0.886, 4.206, -12.564], [1.848, 1.755, -12.658], [-1.903, 0.829, -12.685], [-0.161, 1.822, -11.706], [-6.827, 4.011, -11.869], [-3.045, 4.575, -11.936], [-5.321, 7.635, -11.874], [0.548, 5.87, -11.771], [-2.116, 2.874, -10.657], [-1.766, 6.242, -10.955], [1.238, 3.695, -10.985], [-8.292, 3.824, -10.03], [-5.05, 5.348, -10.514], [-0.026, 2.235, -9.078], [0.148, 6.368, -9.154], [-4.421, 4.402, -7.864], [0.023, -0.181, -7.666], [-0.002, 4.361, -7.559], [-6.537, 4.358, -6.152], [2.179, 4.358, -6.152], [-2.179, 4.358, -6.152], [-2.179, 6.537, -4.608], [-6.537, 6.537, -4.608], [-2.179, 2.179, -4.608], [-4.358, 2.179, -3.064], [-4.358, 6.537, -3.064], [0.0, 2.179, -3.064], [-4.358, 4.358, -1.532], [0.0, 0.0, -1.532], [0.0, 4.358, -1.532], [-6.537, 4.358, 0.0], [2.179, 4.358, 0.0], [-2.179, 4.358, 0.0], [-2.179, 6.537, 1.544], [-6.537, 6.537, 1.544], [-2.179, 2.179, 1.544], [-4.358, 2.179, 3.088], [-4.358, 6.537, 3.088], [0.0, 2.179, 3.088], [-4.358, 4.358, 4.62], [0.0, 0.0, 4.62], [0.0, 4.358, 4.62], [-6.537, 4.358, 6.152], [2.179, 4.358, 6.152], [-2.179, 4.358, 6.152], [-2.234, 6.566, 7.745], [-6.476, 6.539, 7.677], [-2.169, 2.153, 7.67], [0.044, 2.307, 9.16], [-4.339, 2.166, 9.216], [-4.418, 6.484, 9.38], [0.112, 0.135, 10.7], [-0.685, 4.407, 10.72], [-3.758, 4.209, 10.837], [-6.569, 3.608, 12.224], [-1.615, 1.632, 12.461], [-2.05, 4.072, 12.545], [1.902, 2.593, 13.056], [-0.418, 5.485, 13.331], [-4.116, 4.597, 13.427], [-2.605, 6.323, 14.193], [-0.297, 3.118, 14.229], [3.498, 4.215, 14.275], [-3.117, 2.439, 14.3], [-6.247, 4.846, 14.366], [1.419, 4.654, 15.045], [-4.73, 6.505, 15.045], [-2.04, 4.25, 15.028], [-5.237, 3.004, 15.141], [0.579, 1.293, 15.206], [-2.639, 6.058, 16.529], [-0.037, 3.292, 16.547], [3.465, 4.159, 16.562], [-3.382, 2.433, 16.59], [-6.105, 5.038, 16.625], [1.466, 4.756, 17.379], [-2.002, 4.022, 17.358], [-4.643, 6.539, 17.398], [-5.415, 3.018, 17.436], [0.58, 1.298, 17.453], [-3.13, 7.995, 18.274], [-4.007, 4.554, 18.281], [-1.435, 1.946, 18.262], [2.073, 2.772, 18.276], [-0.494, 5.397, 18.321], [1.489, 4.8, 19.725], [0.582, 1.297, 19.741], [-5.5, 3.054, 19.75], [-2.014, 3.948, 19.722], [-4.64, 6.536, 19.723], [-0.526, 5.404, 20.605], [-1.413, 1.941, 20.586], [-3.163, 8.001, 20.585], [-4.024, 4.522, 20.59], [2.064, 2.776, 20.557], [3.537, 4.266, 21.423], [-6.04, 5.122, 21.413], [-3.418, 2.514, 21.476], [0.065, 3.4, 21.454], [-2.54, 5.988, 21.44], [-0.547, 5.405, 22.902], [-1.397, 1.94, 22.889], [-3.164, 8.005, 22.875], [-4.047, 4.492, 22.884], [2.066, 2.788, 22.792]]}}], "notes_on_the_results": {"notes": ["the search could add or remove atoms at the chemical potentials given, as if from a reservoir, and the interface energy includes what that gained; had the two crystals been their only source, with pure elements left over or the alloy's proportions shifted, the same cells would give 2.16 J/m², or less if those elements reacted in turn", "along (001) this ordered alloy is a stack of pure planes, and the search tried only three of each face's four endings, so which parent compound's layer meets the contact, and a surplus of up to a plane, may come from that limit or from only a slight preference"]}, "run_times": ["structure search with the learned potential PET-MAD, 2 runs (118 to 156 atoms): 678 to 1,131 s each on 16 vCPUs (AMD EPYC).", "r²SCAN relaxation in our DFT code, 2 runs (118 to 156 atoms): 229 to 243 s each on 16 vCPUs (AMD EPYC).", "r²SCAN single point in our DFT code (156 atoms): 1,369 s on 16 vCPUs (AMD EPYC).", "r²SCAN single point in our DFT code (118 atoms): 158 s on 16 vCPUs (AMD EPYC)."]}